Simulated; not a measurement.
{"formula": "Gd1.5Bi0.5Sn2O7", "space_group": "Fd-3m", "property": "random alloy", "of": {"alloy": "(Gd1-xBix)2Sn2O7", "x": 0.25}, "method": {"name": "r²SCAN on a special quasirandom cell of 88 atoms, at 0 K and without the entropy of mixing; the gap is HSE06's without spin–orbit coupling, from that cell's highest filled level to its lowest empty one", "program": "The DFT code, and icet 4.0 for the arrangement", "known_error": "In our tests on crystals other than halides to which it gave 4 to 6 eV, HSE06 missed 14 measured band gaps by 0.4 eV on average, nearly always too narrow, and 28 edges of absorption by as much, either way."}, "notes": ["The gap is that of one small arrangement, whose outermost levels may lie on a few atoms, so it can differ in a larger cell.", "In our tests two codes' mixing energies differed by up to 1.3 meV per atom, which here would be 0.04 eV in the interaction parameter.", "r²SCAN can choose the wrong magnetic order for an end member, or give one to a crystal that really has none.", "Spin–orbit coupling is left out, which may narrow the gap.", "The cell holds only 4 Bi atoms, so it is a rough stand-in for a random alloy.", "The distances are means over each shared site's 8 nearest atoms in the structure that is given, and leave out any bond that the cell has formed since."], "caution": "Some of these results are doubtful; see the notes after them.", "values": {"band_gap_eV": 4.51, "mixing_energy_meV_per_atom": -2.3, "interaction_parameter_eV_per_shared_site": -0.068, "formation_energy_eV_per_atom": -2.507, "net_spin_moment_μB_per_atom": 0.0, "mean_sizes_of_spin_moments_in_atomic_spheres_μB": {"Gd": 6.85}, "density_g_per_cm3": 7.87, "volume_Å3_per_atom": 13.23, "volume_above_vegards_law_percent": 0.2, "mean_lengths_of_the_given_structures_bonds_Å": {"Gd–O": 2.47, "Bi–O": 2.53}}, "structure": {"origin_choice": 2, "cell": {"a": 10.52}, "sites": [[{"Gd": 0.75, "Bi": 0.25}, "16c", 0, 0, 0], ["Sn", "16d", 0.5, 0.5, 0.5], ["O", "8a", 0.125, 0.125, 0.125], ["O", "48f", 0.416, 0.125, 0.125]], "relaxed_in": "r²SCAN", "starting_structure": "one between the relaxed Gd2Sn2O7 and Bi2Sn2O7, both begun in the structure of Gd2Sn2O7, which is a calculated one from the Materials Project"}, "ground_state": {"method": "r²SCAN", "program": "dft", "energy_above_hull_meV_per_atom": 3}, "notes_on_the_results": {"notes": ["The cell didn't keep the structure that is given, since the atoms of one kind of site moved 0.09 Å together, so its values are those of a distorted form.", "By a learned potential, Bi2Sn2O7 would distort in this structure and gain 13 meV per atom. Its energy and volume leave that out, while the alloy's cell was free to distort, so the mixing energy may be too low, and the departure from Vegard's law may be the distortion's.", "Among measured and predicted phases the hull is of Gd2Sn2O7 (Fd-3m) and Bi2Sn2O7 (Cc), and lies 5 meV per atom below the end members in this structure, from which the mixing energy is taken.", "The cell's spins were started in the antiferromagnetic order that was found for Gd2Sn2O7. No other start was tried, so a lower state may exist, and a real alloy's spins may be disordered. The mixing energy is taken from each end member's own lowest state, which for Bi2Sn2O7 has no moments.", "The structure is the supercell's average, in Gd2Sn2O7's symmetry, and the atoms lie up to 0.19 Å from its sites. A learned potential took the relaxation's first steps, and DFT finished it.", "The formation energy is relative to ferromagnetic hcp Gd, rhombohedral Bi, grey Sn and O₂ molecules.", "Another structure of this formula, one built by analogy with a form of Y₃BiSn₄O₁₄, in space group R-3m, is level with the crystal, and has nearly the same volume."]}, "run_times": {"this_property": ["r²SCAN single point, 8 runs (22 atoms, spin-polarised): from 6 s (3×3×3 k-mesh, light settings) to 40 s (5×5×5 k-mesh) on 4 vCPUs, summing to 2.2 min.", "r²SCAN single point, 2 runs (44 atoms, 32 k-points, spin-polarised, light settings): 14 to 15 s each on 16 vCPUs (AMD EPYC).", "r²SCAN relaxation (22 atoms, 3×3×3 k-mesh, spin-polarised, 5 steps): 15 s on 4 vCPUs (Intel Xeon 6975P-C).", "r²SCAN single point with band energies (22 atoms, 5×5×5 k-mesh, bands at 51 k-points, spin-polarised): 4 s on one H100 GPU.", "r²SCAN single point with band energies, 2 runs (22 atoms, spin-polarised): 25 s (3×3×3 k-mesh, bands at 10 k-points) and 68 s (5×5×5 k-mesh, bands at 4 k-points) on 4 vCPUs (Intel Xeon).", "r²SCAN+SOC single point with band energies (22 atoms, 3×3×3 k-mesh, bands at 10 k-points): 99 s on 16 vCPUs (AMD EPYC).", "The learned potential PET-MAD, first guess at the structure, which DFT may not use (22 atoms): 11 s on 4 vCPUs (AMD EPYC).", "r²SCAN single point, 3 runs (22 atoms): from 10 s (3×3×3 k-mesh, spin-polarised) to 17 s (4×4×4 k-mesh, spin-polarised) on 4 vCPUs (AMD EPYC), summing to 37 s.", "r²SCAN single point (88 atoms, 45 k-points, spin-polarised): 4.8 min on 16 vCPUs (AMD EPYC).", "r²SCAN relaxation, 3 runs (22 atoms, 3×3×3 k-mesh): from 7 s (2 steps) to 11 s (6 steps) on 4 vCPUs (AMD EPYC), summing to 29 s.", "r²SCAN relaxation (88 atoms, 12 k-points, spin-polarised, 5 steps): 2.6 min on 16 vCPUs (AMD EPYC).", "r²SCAN single point with band energies, 3 runs (22 atoms, 3×3×3 k-mesh): from 7 s (bands at 6 k-points) to 13 s (bands at 21 k-points) on 4 vCPUs (AMD EPYC), summing to 28 s.", "r²SCAN single point with band energies, 2 runs (88 atoms, 45 k-points, spin-polarised): 5.8 min (bands at 7 k-points) and 7.0 min (bands at 36 k-points) on 16 vCPUs (AMD EPYC).", "The learned potential PET-OMat, relaxations of the shaken end members, with the choice of their supercell (88 atoms): 42 s on 4 vCPUs (Intel Xeon).", "icet and the learned potential PET-OMat, search for a special quasirandom structure, and its relaxation to start DFT from (88 atoms): 23 s on 4 vCPUs (Intel Xeon).", "HSE06 single point (88 atoms, 8 k-points, spin-polarised): 3.8 min on 32 vCPUs (AMD EPYC).", "Together these used 8.5 vCPU-hours and 4 s of an H100.", "Of these, the runs added for a random alloy's supercell (methods run: r²SCAN, a learned potential, HSE06) used 8.0 vCPU-hours and 4 s of an H100.", "A calculation may also rest on runs that weren't added for it.", "Its runs, timed or not, include those on its pure end members."]}}